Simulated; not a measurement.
{"formula": "EuS", "space_group": "Fm-3m", "property": "relaxed structure and ground state", "method": {"name": "PBE+D3", "program": "dft", "in_general": "The crystal is relaxed with density functional theory in a plane-wave PAW code, using PBE+D3, with spin. That is PBE, a GGA functional, with the D3(BJ) correction for dispersion forces. DFT starts from a learned potential's guess (PET-MAD or PET-OMat) where that lies near the starting structure, and from the starting structure too where the guess goes far. A few collinear magnetic orders are tried wherever a moment survives, and the relaxation keeps the starting symmetry unless such an order lowers it. All this is at 0 K, for perfectly ordered crystals, without zero-point energy, spin–orbit coupling or a Hubbard U.", "caveats": ["The ground state's runs didn't search the filling of the open d or f shell, so a state of lower energy, perhaps with a gap, may have been missed."]}, "caution": "Some of these results are doubtful; see the notes after them.", "structure": {"cell": {"a": 5.763}, "sites": [["Eu", "4a", 0, 0, 0], ["S", "4b", 0.5, 0.5, 0.5]], "relaxed_in": "PBE+D3", "starting_structure": "a measured one from the Crystallography Open Database", "before_relaxation": {"space_group": "Fm-3m", "cell": {"a": 5.969}, "sites": [["Eu", "4a", 0, 0, 0], ["S", "4b", 0.5, 0.5, 0.5]]}}, "values": {"volume_Å3_per_atom": 23.92, "density_g_per_cm3": 6.39, "formation_energy_eV_per_atom": -2.296, "band_gap_eV": 0.0, "magnetic_order": "ferromagnetic", "net_spin_moment_μB_per_formula_unit": 6.95, "largest_atomic_spin_moment_μB": 6.69}, "measured": ["Measured at an unlisted temperature: a = 5.969 Å (Nowacki, Zeitschrift für Kristallographie, 1938; COD 8104348). Cells that old were often given in kX units, and so may be 0.2% too short. The relaxed volume is 10.0% smaller."], "notes_on_the_results": {"notes": ["Relaxed EuS: space group Fm-3m, 2 atoms in the primitive cell, 23.92 Å³ per atom, 6.39 g/cm³", "Neighbours: Eu has 6 S at 2.88 Å [EuS₆ octahedron]. S has 6 Eu at 2.88 Å.", "Formation energy: −2.296 eV per atom, from bcc Eu (space group Im-3m, antiferromagnetic in PBE+D3) and orthorhombic S₈ (space group Fddd).", "Magnetism: ferromagnetic, with a net moment of 6.95 μB per formula unit (μ₀M = 1.693 T). The pairs that S bridges at over 140° are Eu–S–Eu at 5.76 Å (180°). The moments within atomic spheres, whose radii are about 0.4 of each atom's shortest bond and so grow with it, are Eu 6.69, S −0.06 μB.", "This is the lowest state found from five collinear starts. On the structure relaxed from parallel spins, rougher runs with fewer k-points give the states these energies in meV per Eu, by the share of Eu–Eu pairs that are opposed: parallel, 0; 1/3 at 4.08 Å and 1/3 at 5.76 Å, +15.5; 2/3 at 4.08 Å and none at 5.76 Å, +24; half at 4.08 Å and all at 5.76 Å, +33. With each relaxed and with the full k-points, the best other state of short period lies 24 meV per Eu higher. An order that turns over less often, as with two layers up and two down, or unevenly, as with one spin in four, lies closer to parallel spins, at +15.4 meV per Eu with the full k-points, but isn't counted as the best other state. The list leaves out further states, from +34 up.", "Band gap (PBE+D3): none, as the valence and conduction bands overlap, by at least 0.52 eV. The density of states at the Fermi level, averaged over about 0.1 eV, is 0.56 per eV per atom. Its spin polarisation is 79%, in favour of the majority spin. But PBE puts europium's filled 4f states too high, which often closes a gap, and makes what is said of the two spins unreliable. The electrons here nearly fill whole bands, so the real crystal may well be a semiconductor."], "on_the_method": {"caveats": ["The density of states at the Fermi level, averaged over about 0.1 eV, is 0.56 per eV per atom. Its spin polarisation is 79%, in favour of the majority spin. But PBE puts europium's filled 4f states too high, which often closes a gap, and makes what is said of the two spins unreliable."]}}, "run_times": {"this_calculation": ["PBE+D3 single point, 8 runs (spin-polarised): from 1 s (2 atoms, 6×6×6 k-mesh) to 37 s (8 atoms, 1,024 k-points) on 4 vCPUs (Intel Xeon), summing to 88 s.", "PBE+D3 relaxation, 3 runs (spin-polarised, 4 steps): from 18 s (2 atoms, 16×16×16 k-mesh) to 41 s (2 atoms, 12×12×12 k-mesh) on 4 vCPUs (Intel Xeon), summing to 82 s.", "PBE+D3 relaxation, 2 runs (spin-polarised, 4 steps): 53 s (8 atoms, 1,024 k-points) and 58 s (4 atoms, 2,048 k-points) on 16 vCPUs (Intel Xeon).", "PBE+D3 single point with band energies (2 atoms, 16×16×16 k-mesh, bands at 145 k-points, spin-polarised): 24 s on 4 vCPUs (Intel Xeon).", "s-dftd3, D3 dispersion energies at several volumes (2 atoms): 1 s on 4 vCPUs (AMD EPYC).", "Together these used 43 vCPU-minutes."]}}